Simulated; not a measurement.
{"formula": "BaPt2ZnAl", "space_group": "I-4m2", "property": "orbital make-up of the electronic states", "method": {"name": "r²SCAN, with Löwdin's projections of the states", "program": "our DFT code", "known_error": "In our tests on 61 crystals, our DFT code and VASP agreed within 0.05 eV on a centre and 1 point on a share nine times in ten, but another choice of orbitals often changes a share by 10 to 60% of itself, and typically moves a centre by 0.1 eV, or by 0.3 for an early metal's d and 0.7 for a metal's p."}, "notes": ["Our DFT code projects the states on free atoms' orbitals, made orthogonal by Löwdin's method, and our own script averages over energy, so counts and shares are approximate.", "A shell's centre is the mean energy of the middle 80% of its filled states, over all its element's atoms, and its marks are the means around their 10% and 90% points. Its count includes its share of the bonds, so a formally empty shell has one too.", "In our tests against measurement (in arXiv:1505.05245 and arXiv:2007.11150), r²SCAN put the d states of Zn and Cd 1.6 to 3.2 eV too high.", "Energies are from the Fermi level, and states are counted down to −12 eV, or −17 for Ba 5p, Zn 3d and Al 3p. A shell may have gaps between its marks, so its centre is a mean and needn't be a level. Weight in a distant band can pull a mark far out, and the centre too.", "Densities of states are of both spins, and are converged to about 5%, except beside narrow peaks and in dips. Those at the Fermi level are averaged over about 0.1 eV, so beside a steep edge they take in its tail.", "The rest of the states lies in shells that aren't named, such as most elements' outer s, or in no orbital, as between the atoms. Most metals' empty p shells aren't projected on, so their neighbours' counts and shares take in part of that weight.", "The empty d shell of Ba is projected on for the shares, and not for the counts.", "The d shell of Ba is wide enough to take in part of the neighbours' states, so its weight at the Fermi level can be too high.", "These states are calculated without spin–orbit coupling, which would split Ba 5p and Pt 5d."], "values": {"filled_shells": {"Ba 5p": {"electrons_per_atom": 6.0, "centre_eV": -13.25, "lower_mark_eV": -13.4, "upper_mark_eV": -12.1}, "Pt 5d": {"electrons_per_atom": 9.3, "centre_eV": -3.29, "lower_mark_eV": -4.7, "upper_mark_eV": -2.1}, "Zn 3d": {"electrons_per_atom": 10.0, "centre_eV": -7.32, "lower_mark_eV": -7.5, "upper_mark_eV": -6.7}, "Al 3p": {"electrons_per_atom": 2.3, "centre_eV": -3.68, "lower_mark_eV": -7.4, "upper_mark_eV": -0.4}}, "states_at_the_fermi_level_per_eV_per_atom": 0.42, "mean_states_per_eV_per_atom_in_ranges_from_the_fermi_level": {"−1.5 to 0 eV": 0.36, "−0.3 to 0 eV": 0.4, "0 to 0.3 eV": 0.42, "0 to 1.5 eV": 0.5}, "shares_at_the_fermi_level_percent": {"Al 3p": 28, "Pt 5d": 21, "Ba 5d": 21, "the rest": 30}, "states_at_the_fermi_level_per_eV_per_atom_of_its_element": {"Ba 5d": 0.43, "Pt 5d": 0.22, "Zn 3d": 0.007, "Al 3p": 0.59}}, "structure": {"cell": {"a": 4.293, "c": 11.397}, "sites": [["Ba", "2a", 0, 0, 0], ["Pt", "4e", 0, 0, 0.3721], ["Zn", "2c", 0, 0.5, 0.25], ["Al", "2d", 0, 0.5, 0.75]], "relaxed_in": "r²SCAN", "starting_structure": "a calculated one from the Open Quantum Materials Database"}, "ground_state": {"method": "r²SCAN", "program": "our DFT code", "energy_above_hull_meV_per_atom": 46, "magnetic_order": "none"}, "notes_on_the_results": {"notes": ["Within 1.5 eV of the Fermi level the density of states, per eV and atom and averaged over about 0.1 eV, is highest (0.64) at +0.95 eV. Within 1.5 eV of the Fermi level it is lowest (0.31) at −1.25 eV."]}, "run_times": {"this_property": ["Our DFT code, r²SCAN single point with density of states, 2 runs (5 atoms, 9×9×9 k-mesh, 16×16×16 k-mesh for the density of states): 55 to 68 s each on 4 vCPUs (AMD EPYC).", "Of these, the runs added for the analysis of the shells (methods run: r²SCAN) used 3.7 vCPU-minutes.", "Of these, the runs added for the analysis of the Fermi level (methods run: r²SCAN) used 4.5 vCPU-minutes.", "A calculation may also rest on runs that weren't added for it."]}}